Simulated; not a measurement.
{"formula": "Na4AgF5", "space_group": "Immm", "property": "Bader charges", "method": {"name": "r²SCAN, with Bader's analysis of the density", "program": "our DFT code", "known_error": "In our tests on over 100 crystals, our DFT code's and VASP's mean charges of an element differed by 0.01 e in the median, and by about 0.3 e at most, in perchlorates, where our DFT code's match a calculation with all the electrons."}, "notes": ["Sites are numbered by element in the order of the structure's list, and are given only where an element's atoms differ by 0.05 e or more.", "A Bader charge is not an oxidation state: in a salt it's usually smaller, and in an alloy it also counts how the atoms share the space.", "Our own script averages the atoms' charges, and gives any maximum of the density on a bond between two like atoms of a non-metal or metalloid to those atoms.", "The remaining notes are on the crystal's structure and ground state.", "r²SCAN puts Cu's and Ag's filled d levels too high, so such a compound's gap is typically 1 to 2 eV too narrow, and can close."], "values": {"mean_charges_e": {"Na": 0.89, "Ag": 0.72, "F": -0.86}, "charges_of_unlike_sites_e": {"F1": -0.82, "F2": -0.84, "F3": -0.89}, "mean_basin_volumes_Å3": {"Na": 7.9, "Ag": 18.5, "F": 15.6}}, "structure": {"cell": {"a": 3.266, "b": 4.675, "c": 16.746}, "sites": [["Na", "4i", 0, 0, 0.2043], ["Na", "4i", 0, 0, 0.3977], ["Ag", "2a", 0, 0, 0], ["F", "2d", 0.5, 0, 0.5], ["F", "4j", 0.5, 0, 0.1116], ["F", "4j", 0.5, 0, 0.3012]], "relaxed_in": "r²SCAN", "starting_structure": "a calculated one, made by putting other elements into a structure from the Materials Project or the Crystallography Open Database and relaxing it with the learned potential PET-OMat"}, "ground_state": {"method": "r²SCAN", "program": "our DFT code", "energy_above_hull_meV_per_atom": 15, "magnetic_order": "none"}, "run_times": {"this_property": ["Our DFT code, r²SCAN single point with Bader charges (10 atoms, 336 k-points): 29 s on 4 vCPUs (Intel Xeon)."]}}